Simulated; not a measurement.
{"formula": "Pb2ZnNpO6", "space_group": "P2_1/c", "property": "Mössbauer parameters", "of": {"nucleus": "237Np"}, "method": {"name": "r²SCAN", "program": "dft", "known_error": "In our tests its isomer shifts missed 6 measured ones by 6 mm/s on average, of a range of 92."}, "notes": ["The parameters are for atoms at rest. They are calculated with harder PAW data than usual. Velocities are for the γ ray of 59.54 keV. They are calculated without the U, on the structure and in the magnetic order that r²SCAN+U gave. The coupling is eQVzz, for the ground level's tabulated quadrupole moment Q of +3886 mb (Stone, IAEA, INDC(NDS)-0833, 2021).", "The isomer shift is against NpAl₂, from the density at the nucleus by a straight line that is fitted to the measured shifts of 6 sites. So few sites, of which only one is in a metal, make the known error itself unsure. The one of Np(VI) was missed by 16 mm/s when it was left out of the fit. We haven't compared this nucleus's calculated couplings with measured ones.", "Spin–orbit coupling is left out, which can move the gradients at and beside Pb and Np. In our tests it moved some heavy elements' by next to nothing, and Bi's in Bi₂Se₃ by over half.", "The gradients are those of the magnetic state, whose order, uneven filling of the orbitals or slight distortion can give a site a gradient or an asymmetry that the structure's symmetry forbids.", "The line was fitted to shifts from −57 to +35 mm/s, so one outside that range may be further off.", "The remaining notes are on the crystal's structure and ground state.", "The ground state's moments on neptunium are the spins alone, without the orbital moments that spin–orbit coupling brings. The real moments on neptunium, and their order, may be quite different, or they may vanish.", "With spin–orbit coupling a gap in r²SCAN+U is usually too narrow, so it needn't be nearer the real one than the gap without.", "r²SCAN+U can choose the wrong magnetic order, or give one to a crystal that really has none."], "caution": "The crystal's structure or ground state is in some doubt; see the notes after the results.", "values": {"sites": {"Np": {"isomer_shift_mm_per_s": -60, "quadrupole_coupling_mm_per_s": null}}}, "structure": {"cell": {"a": 5.778, "b": 5.809, "c": 10.094, "beta": 124.43}, "sites": [["Pb", "4e", 0.2321, 0.0352, 0.7445], ["Zn", "2a", 0, 0, 0], ["Np", "2d", 0.5, 0, 0.5], ["O", "4e", 0.1843, 0.0209, 0.2481], ["O", "4e", 0.2304, 0.7014, 0.0222], ["O", "4e", 0.3281, 0.2169, 0.029]], "relaxed_in": "r²SCAN+U (U = 1 eV on Np)", "starting_structure": "a calculated one from the Alexandria database"}, "ground_state": {"method": "r²SCAN+U", "program": "dft", "energy_above_hull_meV_per_atom": 52, "magnetic_order": "antiferromagnetic"}, "notes_on_the_results": {"notes": ["At Np the calculation gives a quadrupole coupling eQVzz of −25.80 mm/s, from Vzz = −13.2 at 73° to its shortest bond (to O) and η = 0.28, with Vzz in 10²¹ V/m².", "No quadrupole coupling is given as a value, since the f shell may be partly filled, and this calculation can't be relied on for which of its orbitals are filled.", "No hyperfine field is given, since at Np it usually comes mostly from the 5f electrons' orbital moment, which needs spin–orbit coupling.", "The remaining notes are on the crystal's structure and ground state.", "The electrons with a U may settle in several states, and this is the lowest that a search found in this cell."]}, "run_times": {"this_property": ["r²SCAN single point, 2 runs (20 atoms, spin-polarised): 16 s (36 k-points) and 81 s (150 k-points) on 16 vCPUs (Intel Xeon).", "r²SCAN single point with electric field gradients (20 atoms, 150 k-points, spin-polarised, 800 eV cutoff): 2.4 min on 16 vCPUs (Intel Xeon).", "Together these used 64 vCPU-minutes."]}}